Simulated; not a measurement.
{"formula": "Mg14CuAl", "space_group": "P-6m2", "property": "relaxed structure and formation energy", "method": {"name": "r²SCAN", "program": "dft", "known_error": "On alloys and other crystals with few anions or none in our tests, it missed measured formation enthalpies by 0.05 eV per atom and volumes by 1.5% on average. Its competing phases and elements may have used any of our builds. Put on one zero, their energies agreed within 0.13 meV per atom in nine of ten, but about one magnetic run in fifty ended in another state."}, "notes": ["A learned potential took the relaxation's first steps, and DFT finished it. No distortion of lower symmetry was looked for, except any that an order of spins or orbitals brings, so the crystal may be unstable against one.", "The hull is built from a list of measured and predicted phases of these elements, in the same method. Most of those were relaxed by a learned potential and then loosely by DFT, which in a few left the potential's cell as it was.", "In our tests the cohesive energies of 22 transition metals missed by 0.4 eV per atom on average, and a compound carries its elements' errors in proportion.", "The states at the Fermi level are averaged over about 0.1 eV.", "A label such as Mg1 counts that element's sites, in the structure's order.", "The formation energy is relative to hcp Mg, fcc Cu and fcc Al.", "The relaxed crystal is itself among the listed phases, one from the Materials Project."], "structure": {"cell": {"a": 6.229, "c": 10}, "sites": [["Mg", "2g", 0, 0, 0.2517], ["Mg", "3j", 0.8348, 0.1652, 0], ["Mg", "3k", 0.8328, 0.1672, 0.5], ["Mg", "6n", 0.4957, 0.5043, 0.2447], ["Cu", "1c", "1/3", "2/3", 0], ["Al", "1d", "1/3", "2/3", 0.5]], "relaxed_in": "r²SCAN", "before_relaxation": {"source": "a calculated one from the Alexandria database", "space_group": "P-6m2", "cell": {"a": 6.247, "c": 10.115}, "sites": [["Mg", "2g", 0, 0, 0.2513], ["Mg", "3j", 0.8345, 0.1655, 0], ["Mg", "3k", 0.833, 0.167, 0.5], ["Mg", "6n", 0.4961, 0.5039, 0.2445], ["Cu", "1c", "1/3", "2/3", 0], ["Al", "1d", "1/3", "2/3", 0.5]]}}, "values": {"formation_energy_eV_per_atom": 0.028, "energy_above_hull_meV_per_atom": 68, "cohesive_energy_eV_per_atom": 1.94, "band_gap_eV": 0.0, "states_at_fermi_level_per_eV_per_atom": 0.31, "unenhanced_sommerfeld_coefficient_mJ_per_K2_per_mol_of_atoms": 0.74, "density_g_per_cm3": 2.13, "volume_Å3_per_atom": 21.0, "magnetic_order": "none", "dimensions_of_bonding": 3, "is_polar": false, "nearest_neighbours_Å": {"Mg–Cu": 3.01, "Mg–Mg": 3.03, "Mg–Al": 3.1}, "neighbours": {"Mg1": "12 Mg (3 at 3.07, 3 at 3.08 and 6 at 3.12 Å) [anticuboctahedron]", "Mg2": "10 Mg at 3.06 to 3.14 Å and 2 Cu at 3.11 Å [anticuboctahedron]", "Mg3": "10 Mg at 3.07 to 3.14 Å and 2 Al at 3.11 Å [anticuboctahedron]", "Mg4": "1 Cu at 3.01 Å, 10 Mg at 3.03 to 3.19 Å and 1 Al at 3.10 Å [anticuboctahedron]", "Cu": "12 Mg (6 at 3.01 and 6 at 3.11 Å) [anticuboctahedron]", "Al": "12 Mg (6 at 3.10 and 6 at 3.11 Å) [anticuboctahedron]"}, "lowest_mixture_of_other_formulas": [{"formula": "Mg", "share_of_atoms": 0.812}, {"formula": "MgCuAl", "space_group": "Cmcm", "share_of_atoms": 0.188, "formation_energy_eV_per_atom": -0.215, "structure_is_from": "our own calculations"}], "energy_above_that_mixture_meV_per_atom": 68}, "notes_on_the_results": {"notes": ["Another structure of this formula, one from the Materials Project in space group Amm2, lies 2 meV per atom above the crystal, which counts as a tie, and has nearly the same volume.", "No moments survive from a start with parallel spins."]}, "run_times": {"relaxation_and_ground_state": ["The learned potential PET-MAD, first guess at the structure, which DFT may not use (16 atoms): 9 s on 4 vCPUs (AMD EPYC).", "r²SCAN single point, 3 runs (16 atoms): from 17 s (144 k-points, light settings) to 44 s (144 k-points, spin-polarised, light settings) on 4 vCPUs (Intel Xeon), summing to 86 s.", "r²SCAN relaxation, 2 runs (16 atoms): 13 s (144 k-points, 6 steps) and 34 s (847 k-points, 4 steps) on 16 vCPUs (Intel Xeon).", "r²SCAN single point with band energies (16 atoms, 196 k-points, bands at 88 k-points): 23 s on 16 vCPUs (Intel Xeon).", "Together these used 25 vCPU-minutes."]}}